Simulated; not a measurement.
{"material": "amorphous Ta₀.₈Sc₀.₂O₂.₃ on 4H-SiC", "family": "amorphous insulators on GaN and silicon carbide", "design": {"channel": "4H-SiC", "host": "Ta", "guest": "Sc", "share": 0.2, "nitrogen": 0}, "what": "one cell of amorphous Ta₀.₈Sc₀.₂O₂.₃", "formula": "Sc6Ta24O69", "method": "Quenched from the melt with the learned potential PET-MAD, which also gave the vibrations, and relaxed with its cell in r²SCAN (our DFT code). The gap with vibrations is from one snapshot, so its difference from the gap at rest is noisy. A gap is at Γ. It passes over one filled level for every 20 anions, and up to as many empty ones that are spread over fewer than ten atoms. The optical permittivity is from r²SCAN in VASP.", "check_against_measurements": {"summary": "Barriers for holes were compared with 18 photoemission values from three groups, mostly of simple oxides on GaN. A change of insulator within one group's values was 0.63 eV off, against 1.03 eV for predicting no change, but among the metal oxides alone it was hardly better than predicting no change. Barriers for electrons failed the same check (1.6 eV off, no better than no change), and oxynitrides, the interface's own dipole and the other properties are unchecked.", "properties": {"barrier for holes": {"bar": "missed, with an error in a change of 0.63 eV, where 0.5 was allowed and predicting no change gives 1.03", "least_change_taken_as_resolved": "0.65 eV"}}, "failed": {"barrier for electrons": "an error in a change of 1.63 eV, against a bar of 0.50 and 1.60 for predicting no change"}}, "known_limit": "Against 12 measured cases on GaN and SiC, ten of this method's conduction edges were within about 0.8 eV, as often high as low. MgO's was about 3 eV too low, and that of an oxide of Al and Ti 1.5 eV too high. So a change in the barrier for electrons between insulators was no better than predicting none.", "caveats": ["By our own rule, a cell is partly crystallised if its cations' strongest Bragg peak is over half a perfect crystal's. Glassy ones have 0.15 to 0.4 of it, and some lie between.", "The hybrid's gaps of these glasses can miss those of real films by about 2 eV either way. Silica's is 9.9 eV against a measured 8.9 (Afanas'ev and Stesmans, 2000), and MgO's barriers on GaN are 2.3 eV for holes and 0.1 for electrons, against a measured 1.2 and 2.8 (Supardan and colleagues, 2019)."], "quench_ps": 13.8, "partly_crystallised": false, "density_g_cm3": 5.836, "optical_permittivity_zz": 3.626, "gap_ev": {"r2scan": 4.087, "hse06": 5.134, "dielectric_dependent_pbe0": 6.138, "dielectric_dependent_pbe0_with_vibrations": 5.788}, "cations": {"Sc": {"anions_around": 5.5, "median_bond_angstrom": 2.077}, "Ta": {"anions_around": 5.5, "median_bond_angstrom": 1.951}}, "largest_force_left_ev_angstrom": 0.045, "structure_from_learned_potential": {"lattice_angstrom": [[11.745, 0.0, 0.0], [0.0, 11.745, 0.0], [0.0, 0.0, 11.745]], "sites_fractional": [["O", 0.7322, 0.4563, 0.8577], ["Ta", 0.3884, 0.7403, 0.8645], ["Ta", 0.3893, 0.3828, 0.1855], ["O", 0.469, 0.2377, 0.1894], ["O", 0.956, 0.3113, 0.3569], ["O", 0.4092, 0.8915, 0.8459], ["O", 0.1098, 0.667, 0.4798], ["Sc", 0.2759, 0.1723, 0.0191], ["O", 0.5549, 0.4156, 0.3432], ["O", 0.5078, 0.1974, 0.7658], ["Ta", 0.1533, 0.0748, 0.565], ["O", 0.4989, 0.6804, 0.9527], ["O", 0.8895, 0.5856, 0.344], ["O", 0.2991, 0.3417, 0.0677], ["O", 0.9144, 0.063, 0.8622], ["Ta", 0.2305, 0.5945, 0.367], ["O", 0.0247, 0.5937, 0.7823], ["O", 0.763, 0.253, 0.8756], ["Ta", 0.1065, 0.7358, 0.8428], ["O", 0.778, 0.3877, 0.2784], ["O", 0.7505, 0.6568, 0.9344], ["Ta", 0.0164, 0.6418, 0.6173], ["O", 0.5682, 0.2906, 0.9752], ["O", 0.8405, 0.7427, 0.1657], ["Ta", 0.6087, 0.3221, 0.8189], ["O", 0.9674, 0.7054, 0.9417], ["O", 0.5048, 0.4968, 0.5651], ["O", 0.7114, 0.0949, 0.7181], ["Ta", 0.5722, 0.1458, 0.0562], ["O", 0.7222, 0.8859, 0.3097], ["Ta", 0.8125, 0.3478, 0.9925], ["O", 0.2663, 0.0786, 0.1693], ["O", 0.3013, 0.2973, 0.3171], ["O", 0.1089, 0.2047, 0.2401], ["O", 0.9342, 0.0931, 0.2133], ["O", 0.1465, 0.7298, 0.6904], ["O", 0.6788, 0.6243, 0.2702], ["Ta", 0.3783, 0.9499, 0.5117], ["O", 0.7279, 0.2276, 0.1122], ["O", 0.1341, 0.2282, 0.4973], ["O", 0.2426, 0.7084, 0.9271], ["Ta", 0.8485, 0.2289, 0.2281], ["Sc", 0.3954, 0.0627, 0.8028], ["O", 0.9718, 0.4937, 0.5483], ["O", 0.5764, 0.0496, 0.1921], ["Ta", 0.141, 0.3, 0.3588], ["Ta", 0.0885, 0.0515, 0.1682], ["O", 0.5278, 0.2354, 0.4923], ["Ta", 0.5912, 0.3836, 0.5034], ["O", 0.3467, 0.6174, 0.4702], ["O", 0.3737, 0.6679, 0.7217], ["Ta", 0.1066, 0.8328, 0.3953], ["O", 0.1283, 0.462, 0.3703], ["O", 0.2751, 0.9999, 0.6439], ["Ta", 0.8885, 0.4504, 0.4196], ["O", 0.8325, 0.6038, 0.7008], ["O", 0.9293, 0.4467, 0.9358], ["O", 0.9489, 0.8043, 0.3642], ["O", 0.7396, 0.147, 0.3216], ["O", 0.7923, 0.9053, 0.9839], ["Ta", 0.5965, 0.1367, 0.6177], ["Ta", 0.4656, 0.661, 0.5915], ["O", 0.1857, 0.7235, 0.2877], ["Ta", 0.6532, 0.4795, 0.2257], ["O", 0.108, 0.1117, 0.0193], ["Sc", 0.7577, 0.7498, 0.6451], ["O", 0.6484, 0.309, 0.6495], ["Ta", 0.7717, 0.0074, 0.8451], ["Sc", 0.084, 0.0603, 0.8512], ["O", 0.7235, 0.4649, 0.0742], ["Sc", 0.6108, 0.548, 0.9534], ["Ta", 0.8591, 0.5731, 0.8558], ["Ta", 0.644, 0.018, 0.3396], ["O", 0.0889, 0.8889, 0.8529], ["O", 0.932, 0.7667, 0.6007], ["O", 0.6629, 0.0447, 0.5012], ["O", 0.2601, 0.8538, 0.4649], ["Ta", 0.9013, 0.8169, 0.0452], ["O", 0.4671, 0.8102, 0.5315], ["O", 0.2519, 0.124, 0.8549], ["Ta", 0.8037, 0.7377, 0.3349], ["O", 0.0161, 0.9135, 0.0937], ["O", 0.7455, 0.4349, 0.49], ["O", 0.0667, 0.96, 0.5018], ["O", 0.477, 0.9995, 0.3814], ["Sc", 0.3735, 0.1241, 0.2926], ["O", 0.0753, 0.1165, 0.6912], ["O", 0.5248, 0.4534, 0.8312], ["O", 0.3156, 0.5154, 0.2541], ["O", 0.9248, 0.2987, 0.1004], ["O", 0.2894, 0.0796, 0.4421], ["O", 0.7685, 0.8765, 0.7571], ["O", 0.4318, 0.1048, 0.9854], ["O", 0.738, 0.7297, 0.4753], ["O", 0.515, 0.4766, 0.1274], ["O", 0.5998, 0.6822, 0.6666], ["O", 0.4782, 0.027, 0.6345], ["O", 0.1287, 0.9435, 0.2836], ["O", 0.6493, 0.061, 0.9483]]}, "structure_after_r2scan": {"lattice_angstrom": [[11.898, -0.284, -0.144], [-0.284, 11.49, -0.271], [-0.144, -0.271, 11.913]], "sites_fractional": [["O", 0.7293, 0.4619, 0.876], ["Ta", 0.3948, 0.7374, 0.8686], ["Ta", 0.3856, 0.3786, 0.1891], ["O", 0.4586, 0.2295, 0.1879], ["O", 0.9561, 0.31, 0.3509], ["O", 0.4149, 0.888, 0.8367], ["O", 0.1143, 0.6751, 0.4721], ["Sc", 0.2796, 0.1621, 0.0187], ["O", 0.5603, 0.4108, 0.3515], ["O", 0.5051, 0.1984, 0.7661], ["Ta", 0.1623, 0.0809, 0.5623], ["O", 0.5087, 0.6895, 0.9577], ["O", 0.8811, 0.5863, 0.3534], ["O", 0.2966, 0.3381, 0.0683], ["O", 0.9167, 0.0781, 0.8613], ["Ta", 0.2329, 0.5978, 0.3595], ["O", 0.0181, 0.595, 0.7726], ["O", 0.7554, 0.2533, 0.8804], ["Ta", 0.1115, 0.7367, 0.8448], ["O", 0.7765, 0.3828, 0.2804], ["O", 0.7728, 0.6709, 0.9546], ["Ta", 0.0376, 0.6417, 0.608], ["O", 0.5682, 0.287, 0.9795], ["O", 0.8331, 0.7553, 0.1732], ["Ta", 0.6045, 0.3264, 0.8293], ["O", 0.9762, 0.7057, 0.9393], ["O", 0.5039, 0.4985, 0.5663], ["O", 0.7083, 0.0904, 0.7206], ["Ta", 0.5698, 0.1376, 0.0536], ["O", 0.711, 0.8834, 0.3169], ["Ta", 0.8099, 0.3545, 0.9986], ["O", 0.2577, 0.0683, 0.1616], ["O", 0.2961, 0.2976, 0.3139], ["O", 0.1029, 0.1907, 0.2439], ["O", 0.9262, 0.0873, 0.183], ["O", 0.164, 0.7194, 0.6966], ["O", 0.6752, 0.6245, 0.2768], ["Ta", 0.3819, 0.9535, 0.505], ["O", 0.727, 0.2256, 0.1094], ["O", 0.1375, 0.2339, 0.4946], ["O", 0.2477, 0.7143, 0.9269], ["Ta", 0.8512, 0.2238, 0.2201], ["Sc", 0.3934, 0.0582, 0.7961], ["O", 0.9766, 0.4899, 0.5469], ["O", 0.5814, 0.0452, 0.1859], ["Ta", 0.137, 0.2976, 0.357], ["Ta", 0.0788, 0.0396, 0.1499], ["O", 0.5239, 0.2341, 0.4979], ["Ta", 0.5915, 0.3836, 0.5104], ["O", 0.3408, 0.6134, 0.4743], ["O", 0.3817, 0.6537, 0.7289], ["Ta", 0.107, 0.8343, 0.3818], ["O", 0.1311, 0.4644, 0.363], ["O", 0.2814, 0.0048, 0.6369], ["Ta", 0.8838, 0.4469, 0.4187], ["O", 0.8042, 0.5995, 0.7199], ["O", 0.9281, 0.4463, 0.932], ["O", 0.947, 0.8062, 0.3693], ["O", 0.7484, 0.1433, 0.3173], ["O", 0.7951, 0.9208, 0.9902], ["Ta", 0.6003, 0.1397, 0.6217], ["Ta", 0.4614, 0.662, 0.595], ["O", 0.1782, 0.7197, 0.2778], ["Ta", 0.6526, 0.4726, 0.2333], ["O", 0.1087, 0.1122, 0.0127], ["Sc", 0.7633, 0.7471, 0.6493], ["O", 0.6461, 0.3163, 0.6601], ["Ta", 0.774, 0.0152, 0.8502], ["Sc", 0.0842, 0.0663, 0.843], ["O", 0.725, 0.4703, 0.0849], ["Sc", 0.6173, 0.5596, 0.9679], ["Ta", 0.8679, 0.5765, 0.8577], ["Ta", 0.6401, 0.0201, 0.3362], ["O", 0.0931, 0.8911, 0.8411], ["O", 0.9379, 0.7506, 0.61], ["O", 0.6615, 0.0584, 0.4962], ["O", 0.2622, 0.857, 0.4466], ["Ta", 0.8771, 0.8034, 0.0378], ["O", 0.4558, 0.8118, 0.5342], ["O", 0.2544, 0.1177, 0.8538], ["Ta", 0.7998, 0.7419, 0.3408], ["O", 0.0127, 0.8978, 0.077], ["O", 0.749, 0.4253, 0.4949], ["O", 0.0756, 0.9575, 0.5002], ["O", 0.4729, 0.0014, 0.3739], ["Sc", 0.361, 0.1209, 0.2907], ["O", 0.087, 0.1236, 0.6871], ["O", 0.5248, 0.4591, 0.8496], ["O", 0.3212, 0.5204, 0.2521], ["O", 0.9226, 0.3136, 0.1051], ["O", 0.2929, 0.0872, 0.4435], ["O", 0.7778, 0.8779, 0.7653], ["O", 0.4297, 0.0927, 0.9823], ["O", 0.7436, 0.7385, 0.4814], ["O", 0.5165, 0.4691, 0.1366], ["O", 0.5985, 0.6987, 0.6605], ["O", 0.4834, 0.0241, 0.6319], ["O", 0.116, 0.9462, 0.2765], ["O", 0.642, 0.055, 0.9429]]}, "run_times": ["r²SCAN and HSE06 on the channel's crystal in our DFT code (8 atoms): 8 s on 16 vCPUs (Intel Xeon).", "melt, quench and vibrations of the glass with PET-MAD, 6 runs (99 atoms): 1,970 to 3,091 s each on 4 vCPUs (AMD EPYC).", "r²SCAN relaxation of the glass in our DFT code, 6 runs (99 atoms): 125 to 1,124 s each on 16 vCPUs (AMD EPYC, Intel Xeon).", "levels of the glass in our DFT code, once with HSE06 and twice with dielectric-dependent PBE0, 6 runs (99 atoms): 198 to 1,037 s each on 16 vCPUs (AMD EPYC, Intel Xeon).", "melt and quench of the insulator on the channel with PET-MAD, 10 runs (279 atoms): 1,355 to 2,240 s each on 16 vCPUs (AMD EPYC).", "r²SCAN relaxation of the stack in our DFT code, 10 runs (375 atoms): 198 to 651 s each on 16 vCPUs (AMD EPYC, Intel Xeon)."]}